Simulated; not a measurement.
{"formula": "Ca4IrGa3", "space_group": "Pmm2", "property": "surface energy and work function", "of": {"face": "(0 1 0)", "terminations": ["Ca2Ga2, with Ca2IrGa at 2.14 Å beneath it as cut", "Ca2IrGa, with Ca2Ga2 at 2.14 Å beneath it as cut"]}, "method": {"name": "r²SCAN on a slab", "program": "dft", "known_error": "In our r²SCAN tests, work functions were 0.2 eV too low on average and up to 0.7 (37 faces of 16 crystals), and five elements' mean surface energies within 21% of measurement; compounds' are untested."}, "notes": ["The surface stress is rough: in our test on one face of a metal, it went from 0.8 to 1.9 N/m with the mesh and the thickness.", "The cut breaks 12.7 Ca–Ga (3.14 to 3.19 Å), 10.6 Ca–Ca (3.68 to 3.91 Å), 4.2 Ca–Ir (3.18 Å), 2.1 Ga–Ga (2.58 Å) and 2.1 Ir–Ga (2.45 Å) bonds per nm², for the two new faces together.", "The slab's two sides differ, so its energy and stress are their means, and any pair of numbers is in the order of the terminations.", "The slab is bare and stoichiometric. A learned potential (PET-OMat) chose its cut and starting positions, from which r²SCAN relaxed it, with its middle held. A reconstruction may have been missed, and no other thickness was tried.", "The values leave out spin–orbit coupling."], "values": {"mean_surface_energy_J_per_m2": 0.97, "work_function_eV": [3.15, 3.1], "mean_tensile_surface_stress_averaged_over_directions_N_per_m": 0.3, "outer_atoms_move_out_from_slab_middle_A": [{"Ca": {"least": -0.24, "greatest": -0.01}, "Ga": {"least": -0.2, "greatest": -0.09}}, {"Ca": {"least": -0.06, "greatest": 0.24}, "Ga": -0.07, "Ir": -0.28}]}, "structure": {"cell": {"a": 4.306, "b": 4.272, "c": 10.95}, "sites": [["Ca", "1a", 0, 0, 0], ["Ca", "1b", 0, 0.5, 0.2996], ["Ca", "1c", 0.5, 0, 0.5254], ["Ca", "1d", 0.5, 0.5, 0.7992], ["Ir", "1a", 0, 0, 0.7116], ["Ga", "1b", 0, 0.5, 0.6012], ["Ga", "1c", 0.5, 0, 0.222], ["Ga", "1d", 0.5, 0.5, 0.0899]], "relaxed_in": "r²SCAN", "starting_structure": "a calculated one from the Alexandria database", "slab": {"atoms": 24, "thickness_A": 12.8, "surface_cell": {"a": 4.31, "b": 10.95, "gamma": 90.0}}}, "ground_state": {"method": "r²SCAN", "program": "dft", "energy_above_hull_meV_per_atom": 37, "magnetic_order": "none"}, "run_times": {"this_property": ["The learned potential PET-OMat, first guess at the structure, which DFT may not use (8 atoms): 6 s on 4 vCPUs (AMD EPYC).", "The learned potential PET-OMat, screening and relaxations of candidate slabs, 3 runs (at most 112 atoms): from 27 s (1 face) to 2.6 min (12 faces) on 16 vCPUs, summing to 3.7 min.", "r²SCAN relaxation in a fixed cell, 3 runs (cell with vacuum): from 13 s (8 atoms, 81 k-points, 4 steps) to 1.7 min (24 atoms, 36 k-points, 7 steps) on 16 vCPUs, summing to 2.7 min.", "r²SCAN single point (8 atoms, 169 k-points, cell with vacuum): 36 s on 4 vCPUs (Intel Xeon).", "r²SCAN single point, 5 runs: from 16 s to 38 s (both of those: 8 atoms, 1,040 k-points) on 16 vCPUs, summing to 2.4 min.", "Together these used 2.4 vCPU-hours.", "These runs were for 3 cuts of its faces together."]}}